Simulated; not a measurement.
{"material": "amorphous Si₅₂Y₂₉K₁₃Ca₆ oxide", "nominal_atomic_percent": {"Ca": 2.31, "K": 5.0, "O": 61.54, "Si": 20.0, "Y": 11.15}, "how_its_cells_were_made": "The learned potential PET-MAD-S 1.6 cooled 6 melts of about 99 atoms (starting temperature 3700 to 4100 K) at 81 to 90 K/ps, with its pressure corrected to DFT's, to 45% of their starting temperature, and then to 300 K in a few ps. VASP, in r²SCAN+rVV10 without spin, then relaxed each glass's atoms and volume at 0 K. Springs kept the hot anions from pairing. So fast a quench leaves more disorder than a real glass has, and the composition may really crystallise or unmix.", "cell": "Number 6 of 6. One cell's values scatter about the glass's.", "atoms_in_the_cell": {"Ca": 3, "K": 5, "O": 60, "Si": 19, "Y": 11}, "structure": {"method": "A learned potential's quench, last relaxed in r²SCAN+rVV10 by our DFT code.", "cubic_cell_side_angstrom": 11.157, "positions_angstrom": {"Ca": [[4.3, 8.33, 3.58], [9.81, 8.81, 8.92], [5.18, 0.59, 4.79]], "K": [[3.73, 3.9, 2.76], [9.9, 11.01, 5.99], [7.58, 7.05, 1.62], [1.37, 10.96, 3.32], [0.79, 2.43, 0.63]], "O": [[5.01, 10.16, 10.15], [1.15, 4.19, 4.31], [1.1, 5.11, 1.92], [7.04, 1.41, 0.97], [10.28, 9.55, 10.93], [2.96, 6.62, 0.63], [1.43, 8.39, 6.54], [4.94, 9.77, 7.16], [5.2, 1.99, 9.15], [9.4, 3.13, 2.46], [5.62, 4.17, 7.63], [10.01, 8.94, 2.09], [0.97, 8.18, 9.22], [9.35, 1.63, 10.55], [7.48, 4.76, 5.53], [0.51, 4.89, 10.48], [5.41, 1.96, 3.08], [9.94, 8.26, 6.73], [3.41, 2.61, 7.3], [1.48, 9.42, 1.15], [2.19, 7.2, 3.16], [9.86, 0.55, 2.26], [5.55, 6.71, 10.9], [5.01, 10.98, 1.6], [7.13, 7.59, 5.49], [8.45, 9.43, 4.14], [11.02, 8.98, 4.45], [3.99, 7.62, 5.77], [7.0, 9.43, 0.76], [8.56, 1.68, 7.88], [0.86, 2.28, 9.2], [8.11, 6.49, 8.18], [9.33, 6.95, 3.67], [9.96, 3.87, 5.33], [2.96, 1.03, 5.13], [5.86, 9.66, 4.35], [2.01, 6.09, 7.58], [3.28, 8.28, 8.36], [10.31, 5.14, 7.85], [3.54, 3.9, 9.92], [5.43, 7.05, 7.8], [4.0, 4.86, 5.06], [6.11, 3.85, 10.81], [1.81, 0.44, 7.47], [10.63, 0.14, 8.63], [4.37, 8.67, 1.0], [5.88, 1.69, 6.7], [0.06, 6.49, 5.31], [11.04, 1.83, 4.18], [8.43, 1.51, 4.42], [4.43, 2.12, 0.61], [9.59, 5.3, 1.09], [5.03, 6.57, 2.39], [8.23, 10.74, 9.44], [0.37, 7.2, 0.86], [1.07, 2.64, 6.42], [7.47, 10.18, 6.47], [9.83, 6.7, 10.07], [8.39, 4.52, 9.75], [1.78, 11.15, 10.06]], "Si": [[9.26, 5.6, 8.94], [5.0, 2.69, 7.65], [9.21, 0.88, 9.1], [9.66, 8.53, 3.61], [10.69, 5.89, 0.07], [9.57, 1.73, 3.31], [0.0, 8.9, 0.92], [5.54, 1.37, 1.62], [4.5, 8.24, 7.22], [0.25, 3.14, 5.12], [0.05, 8.03, 5.79], [1.02, 0.73, 8.88], [7.16, 9.19, 5.21], [5.48, 9.84, 0.51], [1.82, 7.65, 7.98], [4.55, 7.0, 0.93], [2.38, 1.61, 6.48], [1.78, 6.53, 1.76], [4.76, 3.01, 10.44]], "Y": [[8.63, 10.86, 0.68], [2.75, 9.35, 10.38], [9.01, 6.19, 6.09], [6.33, 10.98, 8.2], [1.61, 4.22, 8.78], [2.31, 5.99, 5.24], [10.43, 5.04, 3.2], [6.29, 5.58, 9.26], [7.97, 2.79, 6.07], [8.23, 3.28, 0.39], [5.65, 5.82, 5.89]]}}, "density": {"method": "The volume that VASP's r²SCAN+rVV10 gave after the learned potential's quench.", "known_error": "It was 4% from the measured density (root mean square) in 45 oxide glasses and dense films.", "g_per_cm3": 3.33}, "thermal_conductivity": {"method": "Calculated by the harmonic theory of Allen and Feldman, in r²SCAN+rVV10 without spin, by our plane-wave PAW DFT code. That relaxed the cell's atoms again at its volume, to 0.003 eV/Å, and found its force constants by perturbation theory, at 500 eV and Γ. They were interpolated to 4×4×4 wavevectors, with the long-ranged forces of the Born charges. A mode's diffusivity sums its couplings to the others by the heat flux, and we gave that sum's delta function a Gaussian's standard deviation of 1.2 meV, which is four spacings of the lower half of the modes. The modes have Bose–Einstein statistics, and the structure is frozen at every temperature. Anharmonicity, the long free paths of sound waves, any electrons' heat and a film's interfaces are left out.", "known_error": "It usually reads low, and it failed its check on films. For about 55 bulk oxide glasses at room temperature, it gave a median 0.8 of the measured value, and 0.65 to 1.1 for eight in ten. About a quarter of those were measured as diffusivities, which we multiplied by our own heat capacities. For 19 oxide and nitride films the median was 0.8 too, but that range was 0.5 to 1.6, and it predicted the changes between one laboratory's films no better than assuming none. In–Zn and In–Ga–Zn oxides read 0.45 to 0.75, and no oxide of Hf or Zr could be checked. Other temperatures are nearly unchecked, and the cold values can be much lower still, as Si₃N₄'s was at 100 K.", "at_300_k_w_per_m_k": 0.688, "along_x_y_and_z_at_300_k_w_per_m_k": [0.749, 0.603, 0.713], "by_temperature_w_per_m_k": {"100 K": 0.401, "150 K": 0.519, "200 K": 0.596, "250 K": 0.649, "300 K": 0.688, "400 K": 0.741, "500 K": 0.773, "600 K": 0.794}}, "dielectric_response": {"method": "Perturbation theory in r²SCAN+rVV10 by our DFT code, on a shifted 2×2×2 mesh, with the ions' part from the harmonic modes at Γ. One soft mode can dominate that part in a cell.", "known_error": "These weren't themselves checked against measurements. In 356 oxide cells both constants were a median 2% above those of a method in VASP, whose static constant erred by about 25% against measured oxides. That one was 1.6 to 1.8 times too high for five of nine films with much La or Zr, and only 0.4 to 0.6 of the four highest measured constants, those of Nb₂O₅, SrTa₂O₆, LaLuO₃ and a bismuth borate.", "electronic_dielectric_constant": 2.79, "static_dielectric_constant": 9.9, "mean_born_charges_e": {"Ca": 2.42, "K": 1.21, "O": -1.86, "Si": 3.1, "Y": 3.57}}, "run_times": ["r²SCAN+rVV10 relaxation, perturbation theory with a field and Allen–Feldman sums in our DFT code (98 atoms): 496 s on 16 vCPUs (AMD EPYC)."]}